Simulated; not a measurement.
{"formula": "Rb2K3NpO6", "space_group": "C2/m", "property": "effective masses", "method": {"name": "r²SCAN without spin–orbit coupling or phonons, as the bare bands' conductivity masses, averaged over each edge's carriers at 300 K", "program": "The DFT code and BoltzTraP2 26.3.1"}, "notes": ["A carrier's mass is the harmonic mean over directions.", "The distance to the next band is the least at one k-point, among the states within 0.1 eV of the edge.", "A density-of-states mass gives the effective density of states at 300 K, and can lie under the conductivity mass where a band isn't parabolic.", "Values are capped at 50 mₑ. A heavier mass is only rough, and the interpolation's noise can make it far too light.", "In reality an actinide's 5f bands are much changed by spin–orbit coupling and by correlation, which are left out, so the figures for any edge that is made of them are only a rough guide.", "Coordinates of k are in the reciprocal axes of the conventional cell.", "The remaining notes are on the crystal's structure and ground state.", "Where empty 5f levels set the gap, that in r²SCAN can be far narrower than a hybrid functional's, and we haven't tested it against measurement.", "With spin–orbit coupling a gap in r²SCAN is usually too narrow, so it needn't be nearer the real one than the gap without."], "caution": "Some of these results are doubtful; see the notes after them.", "structure": {"cell": {"a": 6.753, "b": 11.579, "c": 6.363, "beta": 111.69}, "sites": [["Rb", "4g", 0, 0.1667, 0], ["K", "2c", 0, 0, 0.5], ["K", "4h", 0, 0.3373, 0.5], ["Np", "2b", 0, 0.5, 0], ["O", "4i", 0.3214, 0, 0.1934], ["O", "8j", 0.1907, 0.3762, 0.2054]], "relaxed_in": "r²SCAN", "starting_structure": "a calculated one from the Alexandria database"}, "values": {"electron_mass_mₑ": "over 50", "electron_masses_by_direction_mₑ": {"at 17° from c": "over 50", "at 17° from the normal to the bc plane": "over 50", "along b": "over 50"}, "electron_density_of_states_mass_mₑ": 40, "effective_density_of_conduction_states_at_300_K_per_cm3": 6.3e+21, "conduction_bottom_at": "zone-boundary point k = (0, 1, 0.5)", "distance_to_the_next_conduction_band_eV": 0.9, "hole_mass_mₑ": 8.5, "hole_masses_by_direction_mₑ": {"along b": 6.1, "at 11° from the normal to the bc plane": 7.0, "at 11° from c": 21}, "hole_density_of_states_mass_mₑ": 12, "effective_density_of_valence_states_at_300_K_per_cm3": 1.1e+21, "valence_top_at": "zone-boundary point k = (0, 0, 0.5)", "distance_to_the_next_valence_band_eV": 0.01}, "ground_state": {"method": "r²SCAN", "program": "dft", "energy_above_hull_meV_per_atom": 11, "magnetic_order": "none"}, "notes_on_the_results": {"notes": ["Electrons, whose edge lies at the zone-boundary point k = (0, 1, 0.5): 670 mₑ at 17° from c, 920 at 17° from the normal to the bc plane and 990 along b, with a harmonic mean of 840. Their density-of-states mass, with all bands and valleys, is 39.8 mₑ. At the edge's own wavevector, the next band lies 0.96 eV higher. Among the states within 0.1 eV of the edge, that vertical distance falls to about 0.90 eV.", "HSE06 puts the valence top at Γ, so the holes' masses may differ from these.", "With spin–orbit coupling the valence top is at Γ, so the holes' masses may differ from these.", "The gap of these bands, 1.59 eV, is well under HSE06's with spin–orbit coupling, 2.94, so their edges may be other states than the real ones, or have other shapes."], "on_the_method": {"known_error": "We have no test on bands as narrow as its electrons' and holes', whose masses depend strongly on the functional, and whose real carriers often hop as small polarons."}}, "run_times": {"this_property": ["r²SCAN single point with band energies, 4 runs (12 atoms, 36 k-points): from 10 s (bands at 320 k-points) to 29 s (bands at 297 k-points) on 16 vCPUs, summing to 71 s.", "r²SCAN single point with band energies, 2 runs (12 atoms, 36 k-points): 10 s (bands at 1 k-point) and 17 s (bands at 9 k-points) on 4 vCPUs (Intel Xeon).", "BoltzTraP2, band interpolation and Boltzmann transport (12 atoms, 7 bands, 342 irreducible k-points): 12 s on 4 vCPUs (AMD EPYC).", "Together these used 22 vCPU-minutes."]}}